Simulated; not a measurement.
{"formula": "Sr2YTaO6", "space_group": "I4/m", "property": "lattice thermal conductivity", "of": {"temperature_K": 300}, "method": {"name": "harmonic phonons by finite displacements in r²SCAN", "program": "Our DFT code for the forces and phonopy 4.13 for the interpolation, with our own scripts for the force constants and sums", "known_error": "In our tests of r²SCAN, 11 of 136 crystals with a measured structure had an imaginary mode, and in 7 crystals whose lowest mode was at 20i to 73i cm⁻¹, VASP's lay within 9 cm⁻¹ of it."}, "notes": ["The values leave out spin–orbit coupling.", "The remaining notes are on the crystal's structure and ground state.", "A real form can lie above another if it is made at high pressure or temperature. DFT can also misrank two forms, as r²SCAN puts rutile above anatase, and hcp Co above bcc.", "In a wide-gap oxide of Ti, V, Nb, Ta, Mo or W, the gap in r²SCAN is typically 0 to 15% below the measured edge of absorption, by our tests."], "caution": "Some of these results are doubtful; see the notes after them.", "values": {"conductivity_W_per_m_K": null}, "structure": {"cell": {"a": 5.795, "c": 8.411}, "sites": [["Sr", "4d", 0, 0.5, 0.25], ["Y", "2a", 0, 0, 0], ["Ta", "2b", 0, 0, 0.5], ["O", "4e", 0, 0, 0.2633], ["O", "8h", 0.2029, 0.3278, 0]], "relaxed_in": "r²SCAN", "starting_structure": "a calculated one from the Materials Project"}, "ground_state": {"method": "r²SCAN", "program": "our DFT code", "energy_above_hull_meV_per_atom": 16, "magnetic_order": "none"}, "notes_on_the_results": {"notes": ["No conductivity was calculated, since the Boltzmann equation needs every phonon to be real.", "There are imaginary modes at 2 of the 4 wavevectors that were calculated. The lowest calculated mode is 93i cm⁻¹ at Γ. It has 86% of its kinetic energy on O and 14% on Sr. O moves furthest. So the crystal would distort at 0 K, unless zero-point motion prevents it. Heat can make such a structure stable, which harmonic phonons can't show.", "The remaining notes are on the crystal's structure and ground state.", "The crystal lies 16 meV per atom above another structure of this formula, a measured one (COD 2100266) in space group P2_1/c."]}, "run_times": {"this_property": ["Our DFT code, r²SCAN single point, 47 runs: from 8 s (10 atoms, 4×4×4 k-mesh) to 24 s (20 atoms, 32 k-points) on 4 vCPUs (AMD EPYC), summing to 15 min.", "Our DFT code, r²SCAN DFPT permittivity and Born charges with their ground state (10 atoms, 4×4×4 k-mesh, further k-points of its own for the field's response): 21 s on 4 vCPUs (Intel Xeon Platinum 8375C).", "phonopy, phonon spectrum and thermal properties from given force constants (10 atoms): 5 s on 4 vCPUs (AMD EPYC).", "phonopy, phonon density of states from given force constants (10 atoms): 4 s on 4 vCPUs (AMD EPYC).", "Together these used 62 vCPU-minutes."]}}